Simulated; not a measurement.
{"material": "amorphous SiO₂/largely crystalline HfO₂ with an oxide layer of 50% C and 50% Ta", "family": "dipole layers between amorphous silica and largely crystalline hafnia", "design": {"dopant": "Ta", "codopant": "C", "share": 50}, "added_cations_1e14_per_cm2": {"C": 3.63, "Ta": 3.63}, "method": "Learned potentials made this structure. NEP89 quenched the two films, and PET-MAD relaxed them, and then, with every mass set to 25 u, melted the middle of the stack at 5000 K, held it at 3200 K for 4.5 ps, cooled it to 1400 K in 9 ps and then to 100 K, and relaxed it. r²SCAN at 500 eV (PAW, Γ point, dipole correction) then relaxed it for up to 12 steps, towards 0.12 eV/Å. Atoms tagged 0 stayed where the potentials put them, and those tagged 2 moved as one body. The undoped stacks' and crystalline oxides' values were calculated beforehand in the DFT code, with the same PAW files. A threshold shift is the vacuum step of a blank, which is the same stack with a layer of HfO₂, less this stack's. In trials with C alone, no chain of bonds joined the silica to the hafnia in 12 of 16 cells. The shift of such a cell is that of two separate faces with the oxide between them, and not of a bonded gate stack. About half of the carbon was free CO₂.", "check_against_measurements": "This method missed its check: for six elements, differences between mean shifts were 0.32 V off, where 0.25 was allowed and predicting no change gives 0.44. That supports a large change's direction, and not its size. The other quantities are unchecked.", "limits": "There is no silicon channel, gate metal or fixed charge, and the layer was put at the interface by hand. The potentials have no explicit long-range electrostatics. PET-MAD's energies favour large dipoles more than r²SCAN's do, so it probably exaggerates differences between layers. The slab's free faces can set its gap. The melt's height is fixed by an assumed volume for each oxide, which the added thickness mostly repeats.", "note": "This is one small glass. Its step scatters from glass to glass by 0.6 to 1.2 V, depending on the layer, so only the mean of many is a prediction. A state's shares are as the DFT code divides it among the atoms, and another division would give other shares.", "zero_of_the_shifts": "The blank only adds HfO₂ to HfO₂, which should shift nothing, yet its vacuum step lies 0.26 ± 0.05 V from that of the stack with no layer, for an unknown cause. So the zero of these shifts is unsure by about that much, and those from the blank were mostly more negative than the measured ones.", "threshold_shift_of_all_cells_V": {"mean": -0.28, "standard_error": 0.088, "cells": 122, "mean_from_the_stack_with_no_layer": -0.017}, "r2SCAN": {"vacuum_step_hafnia_less_silica_eV": -2.213, "slab_gap_eV": 1.804, "highest_filled_state_shares": {"O": 0.95, "Si": 0.05, "Hf": 0.0, "Ta": 0.0, "C": 0.0}, "lowest_empty_state_shares": {"O": 0.35, "Si": 0.0, "Hf": 0.23, "Ta": 0.42, "C": 0.0}, "threshold_shift_V": 0.391, "largest_force_left_eV_per_angstrom": 0.093, "dopants": {"C": {"effective_coordination_number": 2.41, "oxygen_bond_angstrom": 1.218, "share_of_its_oxygens_on_Si": 0.0, "share_of_its_oxygens_on_Hf": 0.5}, "Ta": {"effective_coordination_number": 4.49, "oxygen_bond_angstrom": 1.899, "share_of_its_oxygens_on_Si": 0.31, "share_of_its_oxygens_on_Hf": 0.5}}, "Si_O_Si_bridges": 45, "oxygens_on_one_Si": 6, "O_O_bonds": 0}, "structure_from_the_learned_potentials": {"cell_angstrom": [10.5, 10.5, 30.0], "elements": "O O Si O O O O O O Si Si Si Si O O Si O Si O O O Si Si O O Si O O Si O O O O Si O Si Si O O Si O O O O O O O O Si O O O Si O O O O Si Si Si Si O Si Si O O O O O Si O O Hf O O Hf O Hf Hf O O O Hf Hf O O Hf O Hf O Hf O O O Hf O Hf O O O O O Hf O O O O O O O O O O O O O O O O Hf O O Hf Hf O O O Hf O O Hf Hf O O O Hf O O Hf Hf O Hf Hf Hf Ta O C O O C O Ta O O C O O O Ta O Ta O O O O O C O O O", "tags": "11001001010010001110111011101010100111100110100101100101011000010011101021212121212121112222221211111221222211121111211111121122221122221221212211111111111111111111111111", "positions_angstrom": [[0.213, 2.844, 12.278], [4.486, 9.026, 9.794], [0.344, 5.976, 6.186], [9.718, 9.804, 5.375], [4.323, 3.77, 10.51], [4.152, 6.838, 7.873], [7.251, 0.693, 5.259], [9.101, 4.566, 11.213], [0.529, 8.757, 7.493], [5.273, 10.411, 10.282], [0.458, 9.596, 8.865], [3.5, 6.407, 6.446], [5.59, 6.029, 12.616], [6.832, 5.11, 6.736], [0.654, 3.058, 7.918], [5.507, 4.121, 6.604], [6.81, 10.3, 9.751], [9.294, 8.626, 11.293], [7.862, 5.679, 9.101], [6.113, 8.684, 7.879], [1.758, 2.365, 10.194], [5.392, 2.907, 9.58], [8.089, 5.7, 10.695], [4.323, 5.068, 5.989], [0.22, 8.733, 12.106], [1.575, 9.501, 11.603], [4.454, 4.912, 12.853], [5.189, 3.599, 8.113], [0.536, 2.096, 9.179], [5.562, 2.706, 5.732], [4.402, 0.76, 15.877], [8.28, 10.356, 7.462], [5.44, 2.508, 12.55], [6.818, 10.139, 8.145], [4.544, 0.043, 5.342], [1.59, 2.152, 11.798], [4.242, 3.499, 12.084], [5.287, 10.102, 11.898], [9.608, 9.281, 9.818], [5.759, 1.071, 5.896], [3.595, 9.379, 7.493], [4.95, 7.394, 12.057], [6.723, 5.594, 11.569], [9.48, 6.137, 7.116], [2.848, 2.817, 12.549], [8.721, 3.647, 7.466], [3.735, 7.748, 5.484], [1.646, 9.277, 9.98], [0.486, 8.895, 5.859], [9.65, 2.233, 9.995], [8.787, 7.122, 11.092], [1.92, 6.02, 6.664], [4.563, 8.34, 8.297], [8.196, 2.227, 12.242], [1.916, 9.595, 5.414], [6.888, 2.988, 10.03], [0.292, 7.362, 5.29], [4.464, 8.83, 12.568], [6.916, 2.462, 13.161], [8.717, 0.44, 5.991], [3.476, 9.358, 5.865], [0.119, 4.393, 5.707], [10.071, 3.192, 6.701], [9.331, 2.985, 11.391], [9.642, 1.796, 5.989], [0.574, 0.648, 8.489], [2.875, 8.939, 12.412], [1.493, 0.551, 12.039], [4.702, 1.347, 9.861], [8.234, 5.179, 7.603], [8.164, 9.277, 12.375], [5.866, 0.78, 7.492], [6.658, 5.863, 23.214], [10.313, 5.694, 21.119], [4.909, 6.977, 22.923], [1.065, 9.271, 17.453], [6.656, 4.49, 24.687], [4.969, 4.312, 20.499], [1.41, 3.2, 24.315], [5.262, 8.248, 19.499], [3.16, 4.491, 24.685], [8.513, 0.592, 19.035], [8.409, 8.45, 24.31], [2.966, 1.894, 19.366], [1.412, 9.705, 22.728], [2.33, 10.463, 16.219], [8.507, 4.942, 20.672], [6.562, 5.67, 21.031], [3.158, 5.863, 23.212], [3.158, 9.74, 24.686], [10.159, 0.617, 23.21], [10.159, 4.493, 24.687], [3.159, 2.05, 24.741], [6.659, 7.3, 24.739], [1.401, 9.778, 20.604], [1.41, 4.454, 22.731], [1.434, 4.347, 20.591], [0.001, 8.83, 19.484], [2.4, 6.282, 11.139], [0.392, 5.016, 17.319], [5.021, 5.773, 18.994], [8.407, 4.455, 22.732], [8.409, 3.199, 24.314], [10.027, 0.35, 21.134], [10.159, 2.052, 24.739], [3.158, 7.299, 24.737], [4.909, 1.728, 22.924], [10.159, 7.302, 24.738], [0.833, 6.283, 14.039], [1.746, 0.16, 18.855], [9.923, 10.425, 16.8], [8.407, 9.704, 22.726], [7.653, 8.842, 18.362], [4.758, 0.604, 18.88], [3.076, 1.891, 17.148], [3.188, 5.737, 21.013], [8.408, 6.979, 22.923], [1.353, 2.968, 19.223], [8.103, 7.463, 20.386], [6.737, 6.948, 18.979], [3.017, 8.575, 20.639], [3.213, 3.241, 20.929], [5.285, 2.128, 17.263], [6.658, 0.614, 23.214], [4.612, 3.132, 18.864], [3.125, 0.566, 21.05], [10.158, 9.743, 24.68], [1.41, 8.45, 24.311], [4.908, 9.701, 22.729], [1.41, 1.731, 22.924], [8.681, 9.308, 20.267], [8.332, 1.833, 20.58], [4.91, 4.452, 22.729], [6.66, 2.05, 24.74], [6.659, 9.741, 24.685], [4.909, 8.447, 24.313], [0.972, 5.59, 9.452], [8.408, 1.73, 22.923], [3.158, 0.614, 23.215], [3.434, 7.059, 19.379], [1.408, 6.98, 22.922], [4.867, 9.956, 20.469], [10.158, 5.865, 23.215], [4.91, 3.199, 24.312], [6.871, 5.09, 15.437], [1.489, 8.222, 15.125], [1.673, 5.24, 17.619], [6.956, 3.236, 20.424], [5.826, 3.903, 16.43], [1.694, 5.926, 10.292], [2.477, 8.006, 17.937], [9.287, 6.054, 17.095], [7.174, 6.456, 16.916], [7.693, 9.371, 15.444], [3.225, 0.82, 16.388], [5.232, 8.994, 14.02], [6.2, 6.29, 14.13], [7.136, 3.725, 14.123], [6.972, 9.736, 13.798], [8.802, 5.16, 15.506], [8.153, 10.291, 17.204], [6.781, 0.232, 21.039], [9.66, 3.262, 20.574], [2.574, 5.156, 16.834], [10.078, 7.679, 16.99], [7.06, 1.281, 16.94], [1.164, 7.245, 14.576], [1.842, 5.597, 18.902], [6.882, 1.047, 14.014], [8.464, 5.463, 18.731]]}, "structure_after_r2SCAN": {"cell_angstrom": [10.5, 10.5, 30.0], "elements": "O O Si O O O O O O Si Si Si Si O O Si O Si O O O Si Si O O Si O O Si O O O O Si O Si Si O O Si O O O O O O O O Si O O O Si O O O O Si Si Si Si O Si Si O O O O O Si O O Hf O O Hf O Hf Hf O O O Hf Hf O O Hf O Hf O Hf O O O Hf O Hf O O O O O Hf O O O O O O O O O O O O O O O O Hf O O Hf Hf O O O Hf O O Hf Hf O O O Hf O O Hf Hf O Hf Hf Hf Ta O C O O C O Ta O O C O O O Ta O Ta O O O O O C O O O", "tags": "11001001010010001110111011101010100111100110100101100101011000010011101021212121212121112222221211111221222211121111211111121122221122221221212211111111111111111111111111", "positions_angstrom": [[0.184, 2.807, 12.263], [4.484, 9.03, 9.793], [0.344, 5.976, 6.186], [9.718, 9.804, 5.375], [4.312, 3.775, 10.527], [4.152, 6.838, 7.873], [7.251, 0.693, 5.259], [9.062, 4.515, 11.262], [0.529, 8.757, 7.493], [5.276, 10.416, 10.275], [0.458, 9.596, 8.865], [3.5, 6.407, 6.446], [5.619, 6.012, 12.606], [6.832, 5.11, 6.736], [0.654, 3.058, 7.918], [5.507, 4.121, 6.604], [6.814, 10.299, 9.75], [9.32, 8.586, 11.283], [7.893, 5.681, 9.1], [6.113, 8.684, 7.879], [1.752, 2.373, 10.196], [5.416, 2.937, 9.597], [8.106, 5.672, 10.688], [4.323, 5.068, 5.989], [0.237, 8.729, 12.109], [1.588, 9.502, 11.598], [4.523, 4.867, 12.903], [5.189, 3.599, 8.113], [0.544, 2.094, 9.169], [5.562, 2.706, 5.732], [4.747, 0.682, 15.745], [8.28, 10.356, 7.462], [5.403, 2.441, 12.558], [6.818, 10.139, 8.145], [4.544, 0.043, 5.342], [1.582, 2.153, 11.798], [4.239, 3.483, 12.093], [5.306, 10.071, 11.89], [9.615, 9.259, 9.816], [5.759, 1.071, 5.896], [3.595, 9.379, 7.493], [4.894, 7.344, 12.075], [6.713, 5.646, 11.508], [9.48, 6.137, 7.116], [2.828, 2.836, 12.559], [8.721, 3.647, 7.466], [3.735, 7.748, 5.484], [1.65, 9.276, 9.978], [0.486, 8.895, 5.859], [9.647, 2.224, 9.955], [8.864, 7.065, 11.099], [1.92, 6.02, 6.664], [4.563, 8.34, 8.297], [8.217, 2.058, 12.168], [1.916, 9.595, 5.414], [6.875, 3.048, 10.113], [0.292, 7.362, 5.29], [4.475, 8.807, 12.562], [6.924, 2.38, 13.04], [8.717, 0.44, 5.991], [3.476, 9.358, 5.865], [0.119, 4.393, 5.707], [10.071, 3.192, 6.701], [9.306, 2.93, 11.36], [9.642, 1.796, 5.989], [0.574, 0.648, 8.489], [2.886, 8.935, 12.411], [1.518, 0.549, 12.036], [4.723, 1.36, 9.87], [8.234, 5.179, 7.603], [8.165, 9.228, 12.337], [5.866, 0.78, 7.492], [7.034, 5.679, 23.102], [10.674, 5.544, 21.007], [5.285, 6.793, 22.811], [1.404, 9.142, 17.344], [7.032, 4.306, 24.574], [5.336, 4.166, 20.385], [1.786, 3.016, 24.202], [5.579, 8.084, 19.366], [3.536, 4.307, 24.573], [8.892, 0.474, 18.923], [8.785, 8.266, 24.198], [3.348, 1.726, 19.261], [1.787, 9.521, 22.615], [2.704, 10.338, 16.139], [8.862, 4.814, 20.546], [6.925, 5.518, 20.938], [3.533, 5.679, 23.099], [3.534, 9.556, 24.574], [10.535, 0.433, 23.098], [10.534, 4.309, 24.575], [3.535, 1.866, 24.628], [7.035, 7.116, 24.627], [1.752, 9.612, 20.485], [1.786, 4.27, 22.618], [1.773, 4.162, 20.468], [0.342, 8.692, 19.372], [2.23, 6.143, 11.239], [0.669, 4.827, 17.266], [5.38, 5.618, 18.881], [8.783, 4.271, 22.619], [8.785, 3.015, 24.201], [10.396, 0.193, 21.03], [10.535, 1.868, 24.626], [3.534, 7.115, 24.624], [5.285, 1.544, 22.811], [10.535, 7.118, 24.626], [1.037, 6.255, 14.058], [2.117, -0.006, 18.746], [10.232, 10.23, 16.672], [8.783, 9.52, 22.614], [7.96, 8.749, 18.265], [5.115, 0.429, 18.782], [3.432, 1.77, 17.065], [3.555, 5.579, 20.895], [8.784, 6.795, 22.81], [1.708, 2.766, 19.127], [8.447, 7.324, 20.249], [7.078, 6.823, 18.833], [3.355, 8.406, 20.509], [3.581, 3.085, 20.806], [5.647, 2.051, 17.117], [7.034, 0.43, 23.101], [5.017, 2.966, 18.769], [3.492, 0.397, 20.945], [10.534, 9.559, 24.567], [1.786, 8.266, 24.198], [5.284, 9.517, 22.617], [1.786, 1.547, 22.811], [9.009, 9.175, 20.146], [8.722, 1.7, 20.469], [5.286, 4.268, 22.616], [7.035, 1.866, 24.627], [7.035, 9.557, 24.573], [5.285, 8.263, 24.2], [0.801, 5.628, 9.482], [8.784, 1.546, 22.81], [3.534, 0.43, 23.102], [3.771, 6.895, 19.252], [1.784, 6.796, 22.809], [5.223, 9.785, 20.348], [10.534, 5.681, 23.102], [5.286, 3.015, 24.2], [7.115, 5.021, 15.27], [1.703, 8.246, 15.047], [1.958, 5.076, 17.488], [7.332, 3.089, 20.341], [6.131, 3.83, 16.32], [1.521, 5.877, 10.358], [2.767, 7.833, 17.824], [9.579, 5.87, 16.948], [7.498, 6.361, 16.796], [7.82, 9.34, 15.388], [3.584, 0.712, 16.29], [5.273, 8.947, 14.005], [6.348, 6.28, 14.074], [7.234, 3.701, 13.917], [7.006, 9.698, 13.769], [9.042, 5.023, 15.342], [8.464, 10.188, 17.09], [7.161, 0.047, 20.921], [10.043, 3.134, 20.447], [2.812, 5.053, 16.648], [10.388, 7.48, 16.882], [7.435, 1.24, 16.873], [1.366, 7.243, 14.547], [2.206, 5.388, 18.778], [6.898, 1.014, 13.982], [8.754, 5.306, 18.607]]}, "run_times": ["melt and quench of 2 cells with the learned potential PET-MAD, 64 runs (170 atoms): 2,721 to 7,234 s each on 4 vCPUs (AMD EPYC, Intel Xeon).", "r²SCAN relaxation, 125 runs (170 atoms): 143 to 1,451 s each on 16 vCPUs (AMD EPYC, Intel Xeon).", "HSE06 single point, 4 runs (170 atoms): 526 to 774 s each on 16 vCPUs (AMD EPYC, Intel Xeon)."]}